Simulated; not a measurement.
{"material": "TiSe on GaAs(001)", "family": "metallic compounds on III–V and II–VI semiconductors", "design": {"semiconductor": "GaAs", "face": "(001)", "contact": "TiSe"}, "name": "TiSe on GaAs(001)", "semiconductor": "GaAs", "semiconductor_face": "(001)", "contact": "TiSe", "contact_structure": "relaxed from COD 1538229", "contact_space_group": "Pnma", "spin": "none, so any magnetic order is left out", "terminating_element": null, "segregated_element": null, "method": "Periodic cells of alternating semiconductor and contact, each with two interfaces and its own orientation of the contact, which takes the strain. The learned potential PET-MAD chose each cell's endings and arrangement. Our DFT code then relaxed all but the semiconductor's middle in r²SCAN (PAW, 480 eV). A barrier joins r²SCAN's Fermi level to the bulk's HSE06 band edges through the electrostatic potential in that middle, with spin–orbit coupling in the valence edge. It and the interface energy are means of the cell's two interfaces. The interface energy is against the bulk semiconductor and the strained contact, whose strain energy is the learned potential's, at the chemical potentials given, which are in the middle of any range that is left free, and against the pure element for any added atoms. That with no reservoir has each cell at the potentials that favour it least, of those that the two crystals allow. A relaxation has settled once its forces are under 0.12 eV/Å and the next step promises under 0.03 eV, or once they are under 0.35 eV/Å and two steps have gained under 0.03 eV.", "check_against_measurements": {"summary": "This method failed its comparison with measurements on such contacts. Against 47 published barriers of cleanly laid contacts on III–V crystals, nearly all pure metals and two on an antimony-covered face, it was 0.30 eV off (root mean square), and 0.19 eV too low on average. The difference between two contacts on one crystal was 0.22 eV off, which is worse than the 0.17 eV of predicting none, though the difference between two semiconductors under one metal did beat that. These compounds, the ordered alloys and interface energies are unchecked. So these values are this method's, and aren't known to be a real contact's.", "properties": {}}, "notes": ["with one cell, the barrier is that of the arrangement found, and another search could give a different one", "arsenic's chemical potential is against its layers as r²SCAN relaxed them, which lie much further apart than in grey arsenic", "every interface is clean and at 0 K; the search lets the outer 3 to 4 Å of each crystal mix, which for a reactive metal can take up most or all of the contact, as that may be only 11 Å thick", "the search is short and can miss the lowest arrangement, and the barriers have no image lowering or band bending", "the k-mesh is shifted to leave out the zone's centre, so states at a band's very edge aren't sampled; a negative barrier means that the Fermi level lies in the band, and its size is rough", "VASP supplied the band edges' small steps from the k-mesh to the true extrema, and the spin–orbit shift"], "electron_barrier_eV": 0.79, "hole_barrier_eV": 0.43, "hse06_band_gap_eV": 1.23, "interface_energy_J_per_m2": 1.0, "interface_energy_with_no_reservoir_J_per_m2": 1.6, "values_are": "means over the cells", "cells_without_a_result": 0, "barrier_standard_error_eV": 0.14, "barrier_standard_error_is": "from the 0.14 eV by which such a contact's cells usually scatter", "chemical_potentials_against_the_elements_eV": {"Ga": -0.45, "As": -0.45, "Ti": -1.27, "Se": -1.27}, "cells": [{"contact_face": "(010)", "contact_strains_percent": [1.6, -1.8], "area_angstrom2": 80.4, "formula": "As44Ga46Se36Ti32", "electron_barrier_eV": 0.79, "hole_barrier_eV": 0.43, "interface_energy_J_per_m2": 1.0, "k_mesh": [4, 4, 1], "largest_force_eV_per_angstrom": 0.046, "relaxation_settled": true, "thickest_mixed_layer_angstrom": 0.0, "contact_atoms": 68, "contact_atoms_over_3.6_angstrom_from_the_semiconductors": 54, "structure_from_the_learned_potential": {"lattice_angstrom": [[4.01, 8.019, 0.0], [-8.019, 4.01, 0.0], [3.429, -2.208, 41.956]], "species": ["Ti", "Ti", "Se", "Ti", "Ti", "Se", "Se", "Se", "Ti", "Se", "Se", "Se", "Ti", "Se", "Ti", "Ti", "As", "As", "As", "As", "Ga", "Ga", "Ga", "Ga", "Ga", "Ga", "As", "As", "As", "As", "As", "Ga", "Ga", "Ga", "Ga", "Ga", "As", "As", "As", "As", "As", "Ga", "Ga", "Ga", "Ga", "Ga", "As", "As", "As", "As", "As", "Ga", "Ga", "Ga", "Ga", "Ga", "As", "As", "As", "As", "As", "Ga", "Ga", "Ga", "Ga", "Ga", "As", "As", "As", "As", "As", "Ga", "Ga", "Ga", "Ga", "Ga", "As", "As", "As", "As", "As", "Ga", "Ga", "Ga", "Ga", "Ga", "As", "As", "As", "As", "As", "Ga", "Ga", "Ga", "Ga", "Ga", "As", "As", "As", "As", "As", "Ga", "Ga", "Ga", "Ga", "Ga", "Se", "Se", "Se", "Se", "Se", "Se", "Se", "Se", "Ti", "Ti", "Ti", "Ti", "Ti", "Ti", "Ti", "Ti", "Se", "Se", "Se", "Se", "Se", "Se", "Ti", "Ti", "Se", "Se", "Ti", "Ti", "Ti", "Ti", "Ti", "Ti", "Se", "Se", "Se", "Se", "Se", "Se", "Ti", "Ti", "Se", "Se", "Ti", "Ti", "Ti", "Ti", "Ti", "Ti", "Se", "Se", "Se", "Se"], "cartesian_positions_angstrom": [[-5.717, 8.153, -15.256], [1.876, 7.429, -15.233], [-2.955, 7.519, -15.248], [-3.686, 2.168, -15.195], [-4.135, 5.288, -15.199], [-5.977, 3.258, -15.195], [0.051, 5.322, -15.189], [-0.942, 1.652, -15.138], [-2.236, 9.278, -13.517], [-4.893, 10.031, -13.504], [-5.862, 6.395, -13.407], [0.174, 8.408, -13.367], [-7.611, 4.268, -13.376], [-2.836, 4.051, -13.338], [-0.156, 3.498, -13.296], [-1.55, 6.36, -13.233], [-5.958, 3.029, -11.784], [-3.294, 7.331, -11.743], [0.138, 5.423, -11.519], [-0.541, 1.742, -11.4], [-3.896, 9.711, -11.096], [-1.776, 6.104, -10.099], [1.989, 5.94, -9.921], [-2.471, 1.956, -9.813], [-0.981, 10.123, -9.752], [-6.708, 5.897, -9.771], [-1.873, 8.068, -8.607], [-2.049, 4.085, -8.597], [-6.068, 7.931, -8.549], [1.962, 7.943, -8.48], [-5.969, 3.991, -8.441], [-3.966, 7.989, -7.197], [-0.058, 4.014, -7.117], [3.992, 7.956, -7.082], [-3.96, 4.119, -7.055], [0.003, 7.988, -7.03], [-4.005, 2.037, -5.687], [-3.989, 6.076, -5.652], [-4.011, 9.966, -5.698], [-0.015, 1.987, -5.698], [-0.008, 5.987, -5.65], [2.005, 6.015, -4.253], [-2.005, 2.005, -4.253], [-2.005, 6.015, -4.253], [-2.005, 10.024, -4.253], [-6.015, 6.015, -4.253], [2.005, 8.019, -2.835], [-2.005, 4.01, -2.835], [-2.005, 8.019, -2.835], [-6.015, 4.01, -2.835], [2.005, 4.01, -2.835], [-4.01, 8.019, -1.418], [4.01, 8.019, -1.418], [0.0, 4.01, -1.418], [0.0, 8.019, -1.418], [-4.01, 4.01, -1.418], [-4.01, 10.024, 0.0], [0.0, 2.005, 0.0], [0.0, 6.015, 0.0], [-4.01, 2.005, 0.0], [-4.01, 6.015, 0.0], [-2.005, 6.015, 1.418], [-2.005, 10.024, 1.418], [-6.015, 6.015, 1.418], [2.005, 6.015, 1.418], [-2.005, 2.005, 1.418], [-2.005, 8.019, 2.835], [-6.015, 4.01, 2.835], [2.005, 4.01, 2.835], [2.005, 8.019, 2.835], [-2.005, 4.01, 2.835], [0.0, 4.01, 4.253], [0.0, 8.019, 4.253], [-4.01, 4.01, 4.253], [-4.01, 8.019, 4.253], [0.0, 0.0, 4.253], [-0.017, 6.005, 5.666], [-4.011, 2.004, 5.661], [-3.994, 6.023, 5.666], [-4.004, 10.028, 5.688], [-0.007, 2.001, 5.687], [-5.995, 6.003, 7.072], [1.983, 6.03, 7.074], [-2.031, 2.026, 7.103], [-1.981, 10.008, 7.105], [-2.006, 6.017, 7.113], [1.877, 8.032, 8.486], [-5.888, 4.002, 8.488], [-6.016, 8.019, 8.48], [-2.0, 8.0, 8.562], [-2.019, 4.032, 8.562], [-0.001, 0.007, 9.625], [0.026, 4.085, 9.915], [-4.044, 7.946, 9.923], [-0.07, 8.051, 10.098], [-3.947, 3.993, 10.108], [-4.018, 10.08, 11.067], [0.005, 1.955, 11.07], [0.043, 5.989, 11.518], [-4.063, 6.051, 11.541], [-0.01, 10.028, 11.634], [2.18, 6.781, 12.529], [-6.206, 5.26, 12.554], [-1.774, 1.255, 12.587], [-2.264, 10.795, 12.598], [-2.002, 6.02, 12.908], [-4.169, 10.255, 14.473], [0.145, 1.76, 14.469], [-2.444, 4.23, 14.52], [-1.449, 7.782, 14.536], [-4.568, 7.009, 16.213], [0.55, 5.402, 16.22], [-5.538, 3.341, 16.246], [1.458, 9.032, 16.259], [-2.225, 6.016, 16.282], [-2.765, 9.09, 16.313], [3.787, 8.003, 16.33], [-0.72, 3.252, 16.336], [-4.717, 5.205, 18.042], [1.335, 7.226, 18.043], [-0.313, 10.016, 18.037], [1.71, 4.015, 18.025], [-2.448, 4.093, 18.051], [-4.441, 10.074, 18.057], [-1.42, 7.744, 18.071], [0.578, 1.76, 18.042], [-5.583, 3.45, 19.78], [0.441, 5.46, 19.774], [-2.644, 9.182, 19.813], [-0.646, 3.179, 19.795], [-4.56, 7.132, 19.774], [1.456, 9.152, 19.783], [-2.327, 5.951, 19.825], [3.69, 7.959, 19.795], [-4.65, 5.225, 21.516], [1.36, 7.239, 21.518], [-0.354, 10.009, 21.533], [1.658, 3.991, 21.525], [-2.428, 4.029, 21.541], [-4.436, 10.049, 21.532], [-1.409, 7.714, 21.545], [0.595, 1.699, 21.526], [-5.58, 3.474, 23.274], [0.423, 5.466, 23.25], [-2.631, 9.2, 23.279], [-0.619, 3.161, 23.274], [-4.544, 7.142, 23.254], [1.445, 9.141, 23.275], [-2.326, 5.937, 23.291], [3.674, 7.954, 23.261], [-4.646, 5.236, 25.006], [1.325, 7.208, 24.994], [-0.346, 10.027, 25.012], [1.673, 3.962, 24.919], [-2.434, 4.014, 25.015], [-4.445, 10.08, 25.008], [-1.419, 7.739, 25.019], [0.6, 1.694, 25.016]]}, "structure_relaxed_in_r2scan": {"lattice_angstrom": [[4.01, 8.019, 0.0], [-8.019, 4.01, 0.0], [3.43, -2.209, 41.985]], "species": ["Ti", "Ti", "Se", "Ti", "Ti", "Se", "Se", "Se", "Ti", "Se", "Se", "Se", "Ti", "Se", "Ti", "Ti", "As", "As", "As", "As", "Ga", "Ga", "Ga", "Ga", "Ga", "Ga", "As", "As", "As", "As", "As", "Ga", "Ga", "Ga", "Ga", "Ga", "As", "As", "As", "As", "As", "Ga", "Ga", "Ga", "Ga", "Ga", "As", "As", "As", "As", "As", "Ga", "Ga", "Ga", "Ga", "Ga", "As", "As", "As", "As", "As", "Ga", "Ga", "Ga", "Ga", "Ga", "As", "As", "As", "As", "As", "Ga", "Ga", "Ga", "Ga", "Ga", "As", "As", "As", "As", "As", "Ga", "Ga", "Ga", "Ga", "Ga", "As", "As", "As", "As", "As", "Ga", "Ga", "Ga", "Ga", "Ga", "As", "As", "As", "As", "As", "Ga", "Ga", "Ga", "Ga", "Ga", "Se", "Se", "Se", "Se", "Se", "Se", "Se", "Se", "Ti", "Ti", "Ti", "Ti", "Ti", "Ti", "Ti", "Ti", "Se", "Se", "Se", "Se", "Se", "Se", "Ti", "Ti", "Se", "Se", "Ti", "Ti", "Ti", "Ti", "Ti", "Ti", "Se", "Se", "Se", "Se", "Se", "Se", "Ti", "Ti", "Se", "Se", "Ti", "Ti", "Ti", "Ti", "Ti", "Ti", "Se", "Se", "Se", "Se"], "cartesian_positions_angstrom": [[-5.737, 8.158, -15.238], [1.902, 7.434, -15.229], [-2.949, 7.541, -15.254], [-3.731, 2.145, -15.218], [-4.119, 5.308, -15.227], [-5.986, 3.262, -15.197], [0.051, 5.319, -15.188], [-0.954, 1.656, -15.125], [-2.228, 9.28, -13.505], [-4.888, 10.026, -13.5], [-5.916, 6.367, -13.44], [0.15, 8.396, -13.376], [-7.638, 4.267, -13.362], [-2.816, 4.046, -13.376], [-0.195, 3.504, -13.287], [-1.563, 6.359, -13.249], [-5.974, 3.045, -11.783], [-3.309, 7.273, -11.746], [0.133, 5.41, -11.523], [-0.547, 1.73, -11.386], [-3.857, 9.65, -11.053], [-1.765, 6.113, -10.094], [1.999, 5.948, -9.939], [-2.472, 1.971, -9.806], [-0.978, 10.128, -9.755], [-6.708, 5.911, -9.768], [-1.876, 8.074, -8.583], [-2.051, 4.1, -8.58], [-6.08, 7.945, -8.534], [1.965, 7.948, -8.472], [-5.972, 3.996, -8.43], [-3.972, 7.994, -7.195], [-0.066, 4.012, -7.108], [3.992, 7.959, -7.079], [-3.969, 4.126, -7.04], [0.008, 7.994, -7.017], [-4.003, 2.042, -5.675], [-3.991, 6.087, -5.644], [-4.011, 9.968, -5.691], [-0.018, 1.989, -5.691], [-0.006, 5.985, -5.642], [2.005, 6.015, -4.253], [-2.005, 2.005, -4.253], [-2.005, 6.015, -4.253], [-2.005, 10.024, -4.253], [-6.015, 6.015, -4.253], [2.005, 8.019, -2.835], [-2.005, 4.01, -2.835], [-2.005, 8.019, -2.835], [-6.015, 4.01, -2.835], [2.005, 4.01, -2.835], [-4.01, 8.019, -1.418], [4.01, 8.019, -1.418], [0.0, 4.01, -1.418], [0.0, 8.019, -1.418], [-4.01, 4.01, -1.418], [-4.01, 10.024, 0.0], [0.0, 2.005, 0.0], [0.0, 6.015, 0.0], [-4.01, 2.005, 0.0], [-4.01, 6.015, 0.0], [-2.005, 6.015, 1.418], [-2.005, 10.024, 1.418], [-6.015, 6.015, 1.418], [2.005, 6.015, 1.418], [-2.005, 2.005, 1.418], [-2.005, 8.019, 2.835], [-6.015, 4.01, 2.835], [2.005, 4.01, 2.835], [2.005, 8.019, 2.835], [-2.005, 4.01, 2.835], [0.0, 4.01, 4.253], [0.0, 8.019, 4.253], [-4.01, 4.01, 4.253], [-4.01, 8.019, 4.253], [0.0, 0.0, 4.253], [-0.016, 6.004, 5.664], [-4.01, 2.005, 5.658], [-3.993, 6.025, 5.663], [-3.998, 10.03, 5.685], [-0.011, 2.001, 5.685], [-5.997, 6.009, 7.068], [1.988, 6.024, 7.069], [-2.033, 2.024, 7.106], [-1.977, 10.008, 7.106], [-2.005, 6.015, 7.112], [1.877, 8.024, 8.48], [-5.881, 4.01, 8.48], [-6.015, 8.022, 8.475], [-1.995, 7.999, 8.556], [-2.018, 4.032, 8.557], [0.004, 0.001, 9.617], [0.027, 4.075, 9.911], [-4.04, 7.956, 9.914], [-0.063, 8.046, 10.096], [-3.948, 3.994, 10.105], [-4.014, 10.077, 11.068], [0.01, 1.953, 11.067], [0.042, 5.97, 11.508], [-4.053, 6.072, 11.525], [-0.007, 10.028, 11.631], [2.174, 6.791, 12.519], [-6.188, 5.258, 12.545], [-1.769, 1.258, 12.598], [-2.253, 10.799, 12.605], [-1.999, 6.029, 12.905], [-4.169, 10.257, 14.441], [0.136, 1.778, 14.426], [-2.468, 4.242, 14.496], [-1.424, 7.81, 14.502], [-4.542, 7.024, 16.22], [0.523, 5.398, 16.219], [-5.561, 3.352, 16.24], [1.47, 9.066, 16.246], [-2.203, 6.025, 16.245], [-2.763, 9.089, 16.278], [3.783, 8.014, 16.311], [-0.733, 3.243, 16.317], [-4.7, 5.214, 18.027], [1.357, 7.233, 18.003], [-0.317, 10.019, 18.001], [1.687, 4.009, 18.008], [-2.443, 4.1, 18.025], [-4.438, 10.074, 18.025], [-1.41, 7.756, 18.046], [0.579, 1.758, 18.012], [-5.562, 3.436, 19.768], [0.457, 5.456, 19.764], [-2.631, 9.19, 19.79], [-0.627, 3.186, 19.771], [-4.562, 7.114, 19.767], [1.458, 9.131, 19.767], [-2.337, 5.952, 19.79], [3.684, 7.956, 19.764], [-4.648, 5.229, 21.52], [1.36, 7.243, 21.52], [-0.348, 10.015, 21.527], [1.662, 3.993, 21.509], [-2.42, 4.049, 21.53], [-4.432, 10.066, 21.521], [-1.422, 7.73, 21.538], [0.587, 1.709, 21.517], [-5.567, 3.458, 23.29], [0.447, 5.448, 23.263], [-2.63, 9.194, 23.294], [-0.619, 3.158, 23.285], [-4.552, 7.121, 23.268], [1.443, 9.131, 23.288], [-2.326, 5.942, 23.294], [3.67, 7.946, 23.272], [-4.638, 5.238, 25.04], [1.355, 7.216, 25.024], [-0.361, 10.026, 25.062], [1.661, 3.954, 24.974], [-2.43, 4.042, 25.036], [-4.44, 10.072, 25.025], [-1.421, 7.747, 25.042], [0.594, 1.696, 25.037]]}}], "notes_on_the_results": {"notes": ["the search could add or remove atoms at the chemical potentials given, as if from a reservoir, and the interface energy includes what that gained; had the two crystals been their only source, with pure elements left over, the same cells would give 1.60 J/m², or less if those elements reacted in turn", "the calculated gap is 0.2 to 0.4 eV narrower than the measured one"]}, "run_times": ["structure search with the learned potential PET-MAD (158 atoms): 868 s on 16 vCPUs (AMD EPYC).", "r²SCAN relaxation in our DFT code (158 atoms): 259 s on 16 vCPUs (Intel Xeon).", "r²SCAN single point in our DFT code (158 atoms): 810 s on 60 vCPUs (AMD EPYC)."]}